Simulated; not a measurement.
{"series": "Responses to fields and strains: GaN with 4 X on cation sites and 4 Ti on cation sites, in a cell of 48 formula units, as a film at +2% strain", "what_changes": "the element X", "about": "These values are gathered from the members' own records, and the series may have further members that aren't given here. A pair of members is compared in the methods that have both. The methods disagree on it if two put it in opposite orders, each by more than any stated margin, and it's otherwise too close to tell if one is within that margin. Signs are counted likewise. A percentage is null where the mean size is within the margin. Agreement between methods doesn't show that they're right.", "quantities": [{"quantity": "the wurtzite phase's static permittivity along c", "methods_and_checks": ["DFT, for one domain at 0 K, from structures that the learned potential PET-MAD proposed. Each functional has its own relaxations. Against measurements, the static permittivity of stress-free cells in r²SCAN+rVV10 had errors of +0 to +1% (2 values) in GaN."], "members": [{"member": "Mg", "r²SCAN+rVV10": 12.38, "r²SCAN": 12.45, "PBEsol": 13.29, "LDA": 12.83}, {"member": "Ca", "r²SCAN+rVV10": 13.31, "r²SCAN": 13.4, "PBEsol": 14.3, "LDA": 13.78}, {"member": "Zn", "r²SCAN+rVV10": 12.8, "r²SCAN": 12.87, "PBEsol": 13.73, "LDA": 13.22}], "agreement": {"margin": 0.05, "all methods": {"on_each_member's_sign": {"agree": 3, "disagree": 0}, "on_each_pair's_order": {"agree": 3, "disagree": 0}}, "r²SCAN against r²SCAN+rVV10": {"on_each_member's_sign": {"agree": 3, "disagree": 0}, "on_each_pair's_order": {"agree": 3, "disagree": 0}, "mean_difference": 0.0767, "mean_absolute_difference_as_percent_of_the_mean_size": 0.6, "mean_absolute_difference_in_changes_between_members_as_percent_of_their_mean_size": 2.2}, "PBEsol against r²SCAN+rVV10": {"on_each_member's_sign": {"agree": 3, "disagree": 0}, "on_each_pair's_order": {"agree": 3, "disagree": 0}, "mean_difference": 0.943, "mean_absolute_difference_as_percent_of_the_mean_size": 7.4, "mean_absolute_difference_in_changes_between_members_as_percent_of_their_mean_size": 8.6}, "LDA against r²SCAN+rVV10": {"on_each_member's_sign": {"agree": 3, "disagree": 0}, "on_each_pair's_order": {"agree": 3, "disagree": 0}, "mean_difference": 0.447, "mean_absolute_difference_as_percent_of_the_mean_size": 3.5, "mean_absolute_difference_in_changes_between_members_as_percent_of_their_mean_size": 5.4}}}, {"quantity": "the wurtzite phase's e33, in C/m²", "methods_and_checks": ["DFT, for one domain at 0 K, from structures that the learned potential PET-MAD proposed. Each functional has its own relaxations. This quantity wasn't checked against measurements in GaN."], "members": [{"member": "Mg", "r²SCAN+rVV10": 1.35, "r²SCAN": 1.27, "PBEsol": 1.33, "LDA": 1.41}, {"member": "Ca", "r²SCAN+rVV10": 1.46, "r²SCAN": 1.4, "PBEsol": 1.47, "LDA": 1.53}, {"member": "Zn", "r²SCAN+rVV10": 1.24, "r²SCAN": 1.16, "PBEsol": 1.21, "LDA": 1.29}], "agreement": {"margin": 0.015, "all methods": {"on_each_member's_sign": {"agree": 3, "disagree": 0}, "on_each_pair's_order": {"agree": 3, "disagree": 0}}, "r²SCAN against r²SCAN+rVV10": {"on_each_member's_sign": {"agree": 3, "disagree": 0}, "on_each_pair's_order": {"agree": 3, "disagree": 0}, "mean_difference": -0.0733, "mean_absolute_difference_as_percent_of_the_mean_size": 5.4, "mean_absolute_difference_in_changes_between_members_as_percent_of_their_mean_size": 9.1}, "PBEsol against r²SCAN+rVV10": {"on_each_member's_sign": {"agree": 3, "disagree": 0}, "on_each_pair's_order": {"agree": 3, "disagree": 0}, "mean_difference": -0.0133, "mean_absolute_difference_as_percent_of_the_mean_size": 1.5, "mean_absolute_difference_in_changes_between_members_as_percent_of_their_mean_size": 18.2}, "LDA against r²SCAN+rVV10": {"on_each_member's_sign": {"agree": 3, "disagree": 0}, "on_each_pair's_order": {"agree": 3, "disagree": 0}, "mean_difference": 0.06, "mean_absolute_difference_as_percent_of_the_mean_size": 4.4, "mean_absolute_difference_in_changes_between_members_as_percent_of_their_mean_size": 9.1}}}, {"quantity": "the wurtzite phase's d33 with its plane clamped, in pm/V", "methods_and_checks": ["DFT, for one domain at 0 K, from structures that the learned potential PET-MAD proposed. Each functional has its own relaxations. This quantity wasn't checked against measurements in GaN."], "members": [{"member": "Mg", "r²SCAN+rVV10": 4.51, "r²SCAN": 4.25, "PBEsol": 4.71, "LDA": 4.71}, {"member": "Ca", "r²SCAN+rVV10": 5.32, "r²SCAN": 5.14, "PBEsol": 5.71, "LDA": 5.57}, {"member": "Zn", "r²SCAN+rVV10": 3.95, "r²SCAN": 3.71, "PBEsol": 4.06, "LDA": 4.05}], "agreement": {"margin": 0.05, "all methods": {"on_each_member's_sign": {"agree": 3, "disagree": 0}, "on_each_pair's_order": {"agree": 3, "disagree": 0}}, "r²SCAN against r²SCAN+rVV10": {"on_each_member's_sign": {"agree": 3, "disagree": 0}, "on_each_pair's_order": {"agree": 3, "disagree": 0}, "mean_difference": -0.227, "mean_absolute_difference_as_percent_of_the_mean_size": 4.9, "mean_absolute_difference_in_changes_between_members_as_percent_of_their_mean_size": 5.8}, "PBEsol against r²SCAN+rVV10": {"on_each_member's_sign": {"agree": 3, "disagree": 0}, "on_each_pair's_order": {"agree": 3, "disagree": 0}, "mean_difference": 0.233, "mean_absolute_difference_as_percent_of_the_mean_size": 5.1, "mean_absolute_difference_in_changes_between_members_as_percent_of_their_mean_size": 20.4}, "LDA against r²SCAN+rVV10": {"on_each_member's_sign": {"agree": 3, "disagree": 0}, "on_each_pair's_order": {"agree": 3, "disagree": 0}, "mean_difference": 0.183, "mean_absolute_difference_as_percent_of_the_mean_size": 4.0, "mean_absolute_difference_in_changes_between_members_as_percent_of_their_mean_size": 10.9}}}, {"quantity": "the wurtzite phase's thickness coupling kt², in %", "methods_and_checks": ["DFT, for one domain at 0 K, from structures that the learned potential PET-MAD proposed. Each functional has its own relaxations. This quantity wasn't checked against measurements in GaN."], "members": [{"member": "Mg", "r²SCAN+rVV10": 5.3, "r²SCAN": 4.7, "PBEsol": 5.0, "LDA": 5.5}, {"member": "Ca", "r²SCAN+rVV10": 6.2, "r²SCAN": 5.7, "PBEsol": 6.2, "LDA": 6.5}, {"member": "Zn", "r²SCAN+rVV10": 4.2, "r²SCAN": 3.6, "PBEsol": 3.9, "LDA": 4.3}], "agreement": {"margin": 0.15, "all methods": {"on_each_member's_sign": {"agree": 3, "disagree": 0}, "on_each_pair's_order": {"agree": 3, "disagree": 0}}, "r²SCAN against r²SCAN+rVV10": {"on_each_member's_sign": {"agree": 3, "disagree": 0}, "on_each_pair's_order": {"agree": 3, "disagree": 0}, "mean_difference": -0.567, "mean_absolute_difference_as_percent_of_the_mean_size": 10.8, "mean_absolute_difference_in_changes_between_members_as_percent_of_their_mean_size": 5.0}, "PBEsol against r²SCAN+rVV10": {"on_each_member's_sign": {"agree": 3, "disagree": 0}, "on_each_pair's_order": {"agree": 3, "disagree": 0}, "mean_difference": -0.2, "mean_absolute_difference_as_percent_of_the_mean_size": 3.8, "mean_absolute_difference_in_changes_between_members_as_percent_of_their_mean_size": 15.0}, "LDA against r²SCAN+rVV10": {"on_each_member's_sign": {"agree": 3, "disagree": 0}, "on_each_pair's_order": {"agree": 3, "disagree": 0}, "mean_difference": 0.2, "mean_absolute_difference_as_percent_of_the_mean_size": 3.8, "mean_absolute_difference_in_changes_between_members_as_percent_of_their_mean_size": 10.0}}}, {"quantity": "the wurtzite phase's C33, in GPa", "methods_and_checks": ["DFT, for one domain at 0 K, from structures that the learned potential PET-MAD proposed. Each functional has its own relaxations. Against measurements, the stiffness of stress-free cells in r²SCAN+rVV10 had errors of −2 to +5% (5 values) in GaN."], "members": [{"member": "Mg", "r²SCAN+rVV10": 299.0, "r²SCAN": 298.0, "PBEsol": 282.0, "LDA": 300.0}, {"member": "Ca", "r²SCAN+rVV10": 274.0, "r²SCAN": 272.0, "PBEsol": 257.0, "LDA": 274.0}, {"member": "Zn", "r²SCAN+rVV10": 315.0, "r²SCAN": 313.0, "PBEsol": 298.0, "LDA": 319.0}], "agreement": {"margin": 1.5, "all methods": {"on_each_member's_sign": {"agree": 3, "disagree": 0}, "on_each_pair's_order": {"agree": 3, "disagree": 0}}, "r²SCAN against r²SCAN+rVV10": {"on_each_member's_sign": {"agree": 3, "disagree": 0}, "on_each_pair's_order": {"agree": 3, "disagree": 0}, "mean_difference": -1.67, "mean_absolute_difference_as_percent_of_the_mean_size": 0.6, "mean_absolute_difference_in_changes_between_members_as_percent_of_their_mean_size": 2.4}, "PBEsol against r²SCAN+rVV10": {"on_each_member's_sign": {"agree": 3, "disagree": 0}, "on_each_pair's_order": {"agree": 3, "disagree": 0}, "mean_difference": -17.0, "mean_absolute_difference_as_percent_of_the_mean_size": 5.7, "mean_absolute_difference_in_changes_between_members_as_percent_of_their_mean_size": 0.0}, "LDA against r²SCAN+rVV10": {"on_each_member's_sign": {"agree": 3, "disagree": 0}, "on_each_pair's_order": {"agree": 3, "disagree": 0}, "mean_difference": 1.67, "mean_absolute_difference_as_percent_of_the_mean_size": 0.6, "mean_absolute_difference_in_changes_between_members_as_percent_of_their_mean_size": 9.8}}}]}